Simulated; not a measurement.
{"formula": "KLu(SO4)2", "space_group": "R-3", "property": "band gap", "method": {"name": "HSE06, without phonons or spin–orbit coupling, but for the values that name the coupling", "program": "dft"}, "structure": {"cell": {"a": 5.059, "c": 23.001}, "sites": [["K", "3a", 0, 0, 0], ["Lu", "3b", 0, 0, 0.5], ["S", "6c", 0, 0, 0.2464], ["O", "6c", 0, 0, 0.3092], ["O", "18f", 0.0223, 0.2861, 0.2234]], "relaxed_in": "r²SCAN", "starting_structure": "a calculated one, made by putting other elements into a structure from the Materials Project or the Crystallography Open Database and relaxing it with the learned potential PET-OMat"}, "values": {"band_gap_eV": 7.85, "gap_type": "direct", "valence_top_at": "Γ", "conduction_bottom_at": "Γ", "least_direct_gap_eV": 7.85, "band_gap_with_spin_orbit_eV": 7.82}, "ground_state": {"method": "r²SCAN", "program": "dft", "energy_above_hull_meV_per_atom": 0, "band_gap_eV": 6.68, "magnetic_order": "none"}, "notes_on_the_results": {"notes": ["The gap with spin–orbit coupling is HSE06's, less the 0.03 eV that the coupling takes from the gap in r²SCAN on this structure."], "on_the_method": {"known_error": "In our tests on 19 crystals other than halides to which it gave over 6 eV, HSE06 missed the measured gap, mostly an edge of absorption, by 0.65 eV on average, and was usually too narrow."}}, "run_times": {"this_property": ["HSE06 single point (12 atoms, 32 k-points): 6 s on 16 vCPUs (AMD EPYC).", "r²SCAN+SOC single point with band energies (12 atoms, 64 k-points, with a search for the band edges over many further k-points): 6 s on 16 vCPUs (AMD EPYC).", "Together these used 3.2 vCPU-minutes.", "Of these, the runs added for a study of the band edges with spin–orbit coupling (methods run: r²SCAN+SOC) used 96 vCPU-seconds.", "A calculation may also rest on runs that weren't added for it."]}}